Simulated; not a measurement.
{"formula": "Sr3Ti2O7", "space_group": "I4/mmm", "property": "Seebeck coefficient against doping and temperature", "of": {"carriers": "electrons"}, "method": {"name": "Boltzmann equation at a constant relaxation time, on r²SCAN's bands with spin–orbit coupling", "program": "The DFT code and BoltzTraP2 26.3.1", "known_error": "In our only tests with gaps over 1 eV in r²SCAN, on three oxides and TiCoSb, whose gaps reach 2.2 eV, it fell short of all 14 measured coefficients, typically by a third. Our checks add no k-points between the lines that a note describes, so a value can occasionally be off by several times what they show, above all where many bands cross near an edge, as in a supercell."}, "notes": ["Each mass is that of one parabolic band with as many electrons and the same conductivity or Seebeck coefficient.", "While one sign of carrier conducts, the coefficient depends on how the relaxation time changes with energy, and not on its length. The second set of values has scattering in proportion to the density of states, which in doped crystals missed measurements by more, nearly always falling short, and sometimes had the wrong sign.", "The highest power factor is sought among the dopings of 10¹⁷ to 10²¹ per cm³ that give the coefficient the carriers' own sign, and leave the Fermi level within 0.5 eV of the gap.", "Doping only moves the Fermi level in the static crystal's bands, which is crude at 10²¹ per cm³. Phonon drag and polarons are left out, and whether the crystal can be so doped or so heated isn't calculated.", "The remaining notes are on the crystal's structure and ground state.", "The gap in r²SCAN is typically 20 to 30% too narrow, by our tests."], "caution": "Some of these results are doubtful; see the notes after them.", "structure": {"cell": {"a": 3.903, "c": 20.343}, "sites": [["Sr", "2a", 0, 0, 0], ["Sr", "4e", 0, 0, 0.1843], ["Ti", "4e", 0, 0, 0.4024], ["O", "2b", 0, 0, 0.5], ["O", "4e", 0, 0, 0.3065], ["O", "8g", 0, 0.5, 0.0961]], "relaxed_in": "r²SCAN", "starting_structure": "a measured one from the Crystallography Open Database"}, "values": {"net_doping_per_cm3": [1e+18, 1e+19, 1e+20, 1e+21], "seebeck_coefficient_microvolt_per_K": {"300 K": [-524, -326, -146, -27], "600 K": [-607, -410, -216, -54], "900 K": [-651, -453, -257, -81]}, "seebeck_coefficient_with_scattering_by_density_of_states_microvolt_per_K": {"300 K": [-490, -292, -105, -22], "600 K": [-571, -373, -185, -41], "900 K": [-620, -422, -228, -54]}, "seebeck_coefficient_by_axis_microvolt_per_K": {"a": {"300 K": [-524, -326, -146, -27], "600 K": [-607, -410, -216, -54], "900 K": [-651, -453, -257, -80]}, "c": {"300 K": [-431, -235, -73, -177], "600 K": [-686, -498, -402, -563], "900 K": [-1123, -926, -732, -430]}}, "conductivity_over_relaxation_time_1e18_per_ohm_m_s": {"300 K": [0.042, 0.42, 4.1, 35], "600 K": [0.04, 0.4, 3.9, 34], "900 K": [0.038, 0.38, 3.8, 33]}, "conductivity_over_relaxation_time_by_axis_1e18_per_ohm_m_s": {"a": {"300 K": [0.063, 0.63, 6.1, 52], "600 K": [0.06, 0.6, 5.9, 51], "900 K": [0.057, 0.57, 5.6, 49]}, "c": {"300 K": [2e-05, 0.00018, 0.00097, 0.002], "600 K": [1.1e-05, 0.00011, 0.00094, 0.057], "900 K": [5.5e-05, 0.00055, 0.0064, 0.32]}}, "fermi_level_above_the_conduction_band_bottom_eV": {"300 K": [-0.1, -0.04, 0.04, 0.28], "600 K": [-0.25, -0.13, 0.01, 0.28], "900 K": [-0.41, -0.23, -0.04, 0.27]}, "conductivity_mass_in_electron_masses": {"300 K": [0.67, 0.67, 0.69, 0.81], "600 K": [0.71, 0.71, 0.72, 0.82], "900 K": [0.74, 0.74, 0.75, 0.85]}, "seebeck_mass_in_electron_masses": {"300 K": [1.3, 1.3, 1.3, 0.91], "600 K": [1.2, 1.2, 1.2, 0.92], "900 K": [1.1, 1.1, 1.1, 0.95]}, "highest_power_factor_over_relaxation_time_1e10_W_per_m_K2_s": {"300 K": 8.8, "600 K": 20, "900 K": 31}, "doping_at_that_power_factor_per_cm3": {"300 K": 1e+20, "600 K": 2e+20, "900 K": 3e+20}, "seebeck_coefficient_at_that_power_factor_microvolt_per_K": {"300 K": -126, "600 K": -156, "900 K": -166}, "gap_of_these_bands_eV": 2.34}, "ground_state": {"method": "r²SCAN", "program": "dft", "energy_above_hull_meV_per_atom": 0, "magnetic_order": "none"}, "notes_on_the_results": {"notes": ["The bands have a gap of 2.34 eV, against a gap of 2.35 eV without spin–orbit coupling.", "Within 0.3 eV of their bottom, the conduction bands have minima at Γ (one valley) and at the zone-boundary point k = (0, 0, 1) (one valley, 0.07 eV higher). Here k is in the reciprocal axes of the conventional cell. Valleys with a barrier of under 15 meV between them count as one. Where two bands cross, the interpolation can make the crossing look like a valley.", "The sums count the calculated bands' states within 1.2 eV of the band edges, with BoltzTraP2's limit on the Fermi function's argument (fd._FD_XMAX) set to 60. For the second set, our script finds the mean squared velocity at each energy in bins of 0.005 meV, on up to eight randomly shifted k-meshes.", "BoltzTraP2 interpolated the bands from 490 k-points that symmetry leaves distinct, and misses further points near the edges by about 1 meV. The crystal's lattice planes lie up to 10.2 Å apart, so each k-point near a band edge was put on a line of 16 across the zone, at right angles to those planes. As a check, the sums were repeated with lines of half as many, and with a Fourier series that is smoother from one line to the next, each time with other random shifts. That changes the given tables of Seebeck coefficients and conductivities by 5% or less, with a coefficient's size taken as at least 86 μV/K and at most 500.", "The values without an axis are for grains of all orientations side by side. It can conduct under 5% as well along c as it does at best, so the coefficient there is of little use."]}, "run_times": {"this_property": ["r²SCAN+SOC single point with band energies, 3 runs (12 atoms, 64 k-points): from 19 s (bands at 41 k-points) to 76 s (bands at 115 k-points) on 16 vCPUs, summing to 2.0 min.", "r²SCAN+SOC single point with band energies, 2 runs (12 atoms, 64 k-points): 5.0 min (bands at 172 k-points) and 7.3 min (bands at 173 k-points) on 4 vCPUs (Intel Xeon).", "BoltzTraP2, band interpolation and Boltzmann transport, 3 runs (12 atoms, 13 bands): from 23 s to 23 s (both of those: 490 irreducible k-points) on 4 vCPUs (AMD EPYC), summing to 69 s.", "BoltzTraP2, band interpolation and search for valleys (12 atoms, 13 bands, 151 irreducible k-points): 4 s on 4 vCPUs (AMD EPYC).", "Together these used 86 vCPU-minutes."]}}